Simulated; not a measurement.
{"formula": "Sc2Se2S", "space_group": "C2/m", "property": "point defect", "of": {"defect": "F on Se's site"}, "method": {"name": "HSE06 supercell at one k-point, with the atoms held where r²SCAN left them after a search in PBEsol, and corrected for its size", "program": "VASP 6.6.1, with our DFT code for the band gap and the permittivities, and pydefect 0.10.1 for the correction"}, "notes": ["Charges from +1 to −1 were calculated, in a supercell of 50 atoms whose images lie 10.5 Å apart. There, at one mean-value k-point, away from Γ, VASP relaxed ten defect structures with PBEsol, and then, with r²SCAN, the best at each charge that the defect held. A relaxation stops, often at its first step in the second functional, once it is predicted to gain under 4 meV more in the first or 8 meV in the second, and that gain is counted. One that runs out of steps may have up to 50 meV left. The size correction (after Kumagai and Oba) uses a static permittivity of 21 to 25 by axis.", "Only the nearest neighbours are listed, so longer bonds may be left out.", "A shallow level's depth isn't the hybrid's own, since the model takes its mass and permittivity from the study in r²SCAN."], "caution": "Some of these results are doubtful; see the notes after them.", "values": {"host_band_gap_eV": 1.53, "stable_charges": [1, 0], "transition_levels": [{"charges": "+1/0", "above_valence_band_eV": 1.52, "below_conduction_band_eV": 0.01, "kind": "shallow donor"}]}, "structure": {"cell": {"a": 6.524, "b": 11.458, "c": 6.487, "beta": 107.19}, "sites": [["Sc", "2a", 0, 0, 0], ["Sc", "2d", 0, 0.5, 0.5], ["Sc", "4g", 0, 0.3376, 0], ["Se", "8j", 0.2422, 0.164, 0.252], ["S", "4i", 0.2746, 0, 0.7685]], "relaxed_in": "r²SCAN", "starting_structure": "a calculated one, made by putting other elements into a structure from the Materials Project or the Crystallography Open Database and relaxing it with the learned potential PET-OMat"}, "ground_state": {"method": "r²SCAN", "program": "our DFT code", "energy_above_hull_meV_per_atom": 8, "magnetic_order": "none"}, "notes_on_the_results": {"notes": ["VASP then ran HSE06 on two of the defect's structures and on the perfect cell, with the atoms held. Those are the states that were stable in r²SCAN or might become so, and the hybrid hasn't tested any other charge. The valence-band top is the perfect cell's highest level, moved by r²SCAN's step from its k-point to the true top, and the gap of 1.5 eV is HSE06's by our DFT code.", "As the Fermi level rises through the gap, the defect's charge goes from +1 to 0. (+1/0) is shallow: no deeper state of its electron was found, and a hydrogen-like model with a calculated band mass of 0.46 free-electron masses binds it by roughly 0.012 eV. No negative state was found to be stable in the gap.", "Counting from the valence-band top, the study from r²SCAN's energies, in the same gap, has (+1/0) shallow, about 0.012 eV from the conduction-band bottom by a hydrogen-like model.", "At a charge of +1, it has 3 Sc at 2.14 to 2.95 Å, where Se had 4 Sc at 2.67 to 2.76 Å (of which 1 Sc is now 3.11 Å away), and lies 0.7 Å off the site.", "In HSE06 some of the charge is in a band at a charge of 0, so that state is left out.", "At a charge of −1 the extra electrons spread widely from each of the search's usual starting structures that settled in PBEsol, whose conduction band lies too low. So four distorted starting structures were relaxed again at a k-point where that band lies 0.39 eV higher. None gave a settled structure with those electrons localised in the gap. A DX centre isn't ruled out.", "These further numbers aren't settled. A state at a charge of 0 isn't counted, since some of the charge is in a band. If it is counted, then by HSE06's own states, at +1 and 0, (+1/0) lies 0.21 eV inside the conduction band. The energy of so spread an electron depends on the cell. At its one k-point, the perfect crystal's lowest empty level lies 0.39 eV above the conduction-band bottom, and the electron gains up to 0.11 eV by exchange with itself.", "The remaining notes are on the crystal's structure and ground state.", "At its size, the gap in r²SCAN is typically 20 to 40% too narrow, by our tests, and can be under half the real one."], "on_the_method": {"known_error": "Twenty donors' levels were 0.13 eV from measured ones on average, but the eight deeper than 0.1 eV were 0.3 off and the worst 1.2."}}, "run_times": {"this_property": ["Our DFT code, r²SCAN single point (10 atoms, 36 k-points): 5 s on 4 vCPUs (AMD EPYC 9R45).", "Our DFT code, HSE06 single point with band energies (10 atoms, 80 k-points, bands at 2 k-points): 2.6 min on 16 vCPUs (Intel Xeon).", "Our DFT code, r²SCAN single point with band energies (10 atoms, 100 k-points, bands at 4 k-points): 13 s on 4 vCPUs (Intel Xeon 6975P-C).", "Our DFT code, r²SCAN DFPT Γ-point phonons, permittivity and Born charges with their ground state (10 atoms, 80 k-points, further k-points of its own for the field's response): 3.5 min on 4 vCPUs (Intel Xeon Gold 6455B).", "pydefect, finite-size charge corrections, 10 runs: 2 to 4 s each on 4 vCPUs (AMD EPYC), summing to 29 s.", "Its runs, timed or not, include those on the perfect crystal, and the semilocal search for the defect's structures."]}}